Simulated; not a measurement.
{"formula": "CeZn3", "space_group": "Cmcm", "property": "a calculation that gave no result", "of": {"calculation": "magnetocrystalline anisotropy", "settings": {"functional": "r2SCAN", "self-consistent": false}}, "method": {"name": "magnetocrystalline anisotropy, for the crystal as relaxed in r²SCAN", "program": "dft"}, "notes": ["The remaining notes are on the crystal's structure and ground state.", "r²SCAN leaves the 4f electron of trivalent Ce at the Fermi level, which can make an insulator a metal. A partly filled 4f shell has several states in r²SCAN, and a calculation can end in one that is up to 0.1 eV per atom above the lowest.", "r²SCAN can give a metal moments that are too large, or that the real one lacks, and can choose the wrong order."], "structure": {"cell": {"a": 4.571, "b": 10.298, "c": 6.541}, "sites": [["Ce", "4c", 0, 0.0986, 0.25], ["Zn", "4c", 0, 0.7969, 0.25], ["Zn", "8f", 0, 0.3802, 0.0598]], "relaxed_in": "r²SCAN", "starting_structure": "a calculated one from the Materials Project"}, "ground_state": {"method": "r²SCAN", "program": "dft", "energy_above_hull_meV_per_atom": 7, "magnetic_order": "antiferromagnetic"}, "notes_on_the_results": {"notes": ["The anisotropy is not settled, since the spins' response to spin–orbit coupling could not be solved."]}, "run_times": {"this_calculation": ["r²SCAN single point with force-theorem magnetic anisotropy, stopped by an error (16 atoms, 144 k-points, spin-polarised): 11 min on 16 vCPUs (AMD EPYC)."]}}